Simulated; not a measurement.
{"formula": "K2ZnCl2F2", "space_group": "I4/mmm", "property": "electric field gradients and quadrupole couplings", "method": {"name": "r²SCAN", "program": "dft", "known_error": "In our tests on 74 crystals, 83 quadrupole couplings of various elements lay typically 10% from the measured ones, and within 25% four times in five, though small ones can be far off."}, "notes": ["The gradients are for atoms at rest. Vzz is the tensor's principal value of largest size. A coupling is the size of eQVzz/h, for the isotope's tabulated quadrupole moment Q (Stone, IAEA, INDC(NDS)-0833, 2021).", "The remaining notes are on the crystal's structure and ground state.", "The gap of a halide in r²SCAN is typically 25 to 35% too narrow, by our tests."], "structure": {"cell": {"a": 4.282, "c": 14.925}, "sites": [["K", "4e", 0, 0, 0.3763], ["Zn", "2a", 0, 0, 0], ["Cl", "4e", 0, 0, 0.1585], ["F", "4c", 0, 0.5, 0]], "relaxed_in": "r²SCAN", "starting_structure": "a calculated one, made by putting other elements into a structure from the Materials Project or the Crystallography Open Database and relaxing it with the learned potential PET-OMat"}, "values": {"sites": {"K": {"Vzz_1e21_V_per_m2": 1.27, "asymmetry": 0.0, "isotope": "39K", "quadrupole_coupling_size_MHz": 1.85, "highest_NQR_line_MHz": 0.926}, "Zn": {"Vzz_1e21_V_per_m2": -3.34, "asymmetry": 0.0, "isotope": "67Zn", "quadrupole_coupling_size_MHz": 9.85, "highest_NQR_line_MHz": 2.95}, "Cl": {"Vzz_1e21_V_per_m2": 8.93, "asymmetry": 0.0, "Vzz_axis": "along c (towards a neighbouring Zn)", "isotope": "35Cl", "quadrupole_coupling_size_MHz": 17.6, "highest_NQR_line_MHz": 8.82}, "F": {"Vzz_1e21_V_per_m2": 9.02, "asymmetry": 0.21}}}, "ground_state": {"method": "r²SCAN", "program": "dft", "energy_above_hull_meV_per_atom": 16, "magnetic_order": "none"}, "notes_on_the_results": {"notes": ["By Löwdin's projections, Cl's p orbital along the axis of Vzz holds 1.84 electrons, and the two across it 1.95 each on average. These counts move charge from anions to cations, so they compare only between sites with like neighbours, and to about 0.03 electron. In our tests an imbalance of under 0.2 electron followed the gradient poorly."]}, "run_times": {"this_property": ["r²SCAN single point with electric field gradients (7 atoms, 288 k-points): 11 s on 4 vCPUs (Intel Xeon).", "r²SCAN single point (7 atoms, 288 k-points): 7 s on 4 vCPUs (Intel Xeon).", "Together these used 72 vCPU-seconds."]}}